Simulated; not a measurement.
{"formula": "MgGa4O7", "space_group": "C2/c", "property": "point defect", "of": {"defect": "interstitial Mg"}, "method": {"name": "r²SCAN supercell at one k-point, searched from several starting structures in PBEsol, corrected for its size, and set against HSE06's band edges", "program": "VASP 6.6.1, with our DFT code for the band edges and the permittivity, and pydefect 0.10.1 for the correction"}, "notes": ["Charges from +2 to 0 were calculated, in a supercell of 96 atoms whose images lie 10.4 Å apart. There, at one mean-value k-point, away from Γ, VASP relaxed six defect structures with PBEsol, and then, with r²SCAN, the best at each charge that the defect held. A relaxation stops, often at its first step in the second functional, once it is predicted to gain under 4 meV more in the first or 8 meV in the second, and that gain is counted. One that runs out of steps may have up to 50 meV left. The size correction (after Kumagai and Oba) uses a static permittivity of 6 to 26 by axis.", "Only its likeliest places were calculated, so a lower one may have been missed. Only the nearest neighbours are listed, so longer bonds may be left out. HSE06 often makes so wide a gap too narrow, by a few tenths of an eV or, in the widest, by over 2 eV, so levels may lie further from one edge or both than is given, and one just inside the true gap may be missed. The edges' error also passes into the formation energies of charged states, and of those with a shallow or localised carrier.", "The remaining notes are on the crystal's structure and ground state.", "The gap in r²SCAN is typically 20 to 30% too narrow, by our tests."], "caution": "Some of these results are doubtful; see the notes after them.", "structure": {"cell": {"a": 12.581, "b": 8.856, "c": 5.471, "beta": 104.97}, "sites": [["Mg", "4e", 0, 0.2194, 0.25], ["Ga", "8f", 0.1212, 0.4359, 0.7133], ["Ga", "8f", 0.1465, 0.0836, 0.8319], ["O", "4e", 0, 0.4541, 0.25], ["O", "8f", 0.1014, 0.2414, 0.6141], ["O", "8f", 0.1053, 0.0849, 0.1302], ["O", "8f", 0.1994, 0.4364, 0.0553]], "relaxed_in": "r²SCAN", "starting_structure": "a guess, made by putting other elements into another crystal's structure, and relaxing or resizing it with learned potentials"}, "values": {"host_band_gap_eV": 4.5, "stable_charges": [2, 1, 0], "further_charges_may_be_stable": true, "transition_levels": [{"charges": "+2/+1", "above_valence_band_eV": 4.36, "below_conduction_band_eV": 0.15, "kind": "shallow donor"}, {"charges": "+1/0", "above_valence_band_eV": 4.47, "below_conduction_band_eV": 0.04, "kind": "shallow donor"}], "formation_energy_with_fermi_level_at_valence_band_top_eV": {"+2": -5.5, "+1": -1.15, "0": 3.32}, "formation_energy_with_fermi_level_in_mid_gap_eV": -1.0, "growth_for_these_energies": {"favours_the_defect": "most", "chemical_potentials_from_elements_at_0_K_eV": {"Mg": -2.96}, "in_equilibrium_with": ["the phases into which the crystal would decompose, in its place", "solid Ga₂O₃ from the Materials Project", "solid MgGa₂O₄ from OQMD", "solid GaO from our own calculations"]}, "opposite_growth": {"chemical_potentials_from_elements_at_0_K_eV": {"Mg": -5.21}, "in_equilibrium_with": ["the phases into which the crystal would decompose, in its place", "O₂ gas at 1000 K and 1 bar", "solid Ga₂O₃ from the Materials Project", "solid MgGa₂O₄ from OQMD"], "adds_to_formation_energy_eV": 2.26}}, "ground_state": {"method": "r²SCAN", "program": "our DFT code", "energy_above_hull_meV_per_atom": 41, "magnetic_order": "none"}, "notes_on_the_results": {"notes": ["Aligned by the mean electrostatic potential, HSE06's valence-band top lies 0.81 eV below r²SCAN's, and its conduction-band bottom 0.37 eV above r²SCAN's, whose gap is 3.33 eV with the supercell's settings. Unless it is said below, a deep level stays put while those edges move, so its depth changes by that edge's shift.", "The level (+2/+1) is shallow: no deeper state of its electron was found by a search that began in PBEsol, and a hydrogen-like model with a calculated band mass of 0.33 free-electron masses binds it by roughly 0.15 eV. The level (+1/0) is shallow: no deeper state of its electron was found by a search that began in PBEsol, and a hydrogen-like model with a calculated band mass of 0.33 free-electron masses binds it by roughly 0.037 eV.", "At a charge of +2, it has 5 O at 1.99 to 2.33 Å.", "These energies put the crystal 41 meV per atom above its competing phases of other formulas, so it is taken as level with them, which narrows the chemical potentials' range or fixes them. From its element at 0 K, whatever else that would form, it costs 2.95 eV less.", "No run was made at a negative charge, since the search stops where PBEsol shows no level of the defect's own for more electrons, so such a state isn't ruled out.", "O₂ is taken as no richer than at 1000 K and 1 bar, and all else is at 0 K. With the Fermi level less than 2.75 eV above the valence-band top its energy is below zero, so it would form until it had pushed the Fermi level back."], "on_the_method": {"known_error": "This sort of defect wasn't checked systematically, but donors' levels deeper than 0.1 eV were 0.4 eV from measured ones on average, and anion vacancies' 0.6 eV; formation energies were 0.5 eV off for Schottky and Frenkel pairs, nearly all in halides, and a like calculation of neutral oxygen vacancies was 0.8 eV off."}}, "run_times": {"this_property": ["Our DFT code, r²SCAN single point (24 atoms, 36 k-points): 10 s on 4 vCPUs (Intel Xeon).", "Our DFT code, HSE06 single point with band energies (24 atoms, 30 k-points, bands at 2 k-points): 93 s on 16 vCPUs (Intel Xeon).", "Our DFT code, r²SCAN single point with band energies (24 atoms, 64 k-points, bands at 4 k-points): 21 s on 4 vCPUs (Intel Xeon).", "Our DFT code, r²SCAN DFPT Γ-point phonons, permittivity and Born charges with their ground state (24 atoms, 36 k-points, further k-points of its own for the field's response): 65 s on 16 vCPUs (AMD EPYC).", "pydefect, finite-size charge corrections, 5 runs: 2 to 4 s each on 4 vCPUs, summing to 17 s.", "Its runs, timed or not, include those on the perfect crystal, and any on an element, but not those behind its hull of competing phases."]}}